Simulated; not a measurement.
{"formula": "CrGeOS", "space_group": "R3m", "property": "band gap", "method": {"name": "HSE06, without phonons or spin–orbit coupling", "program": "dft", "known_error": "In our tests HSE06 left no gap in two magnets that are measured to have one of about 1 eV or more."}, "notes": ["The calculation keeps the crystal's symmetry, so it could miss a gap that needs orbitals or charges to order, or atoms to pair.", "The remaining notes are on the crystal's structure and ground state.", "Without a U, r²SCAN+rVV10 can turn an insulating sulfide or selenide with moments into a metal, as r²SCAN did GaV₄S₈ in our tests, though most such metals had no gap in HSE06 either.", "r²SCAN+rVV10 can give a metal moments that are too large, or that the real one lacks, and can choose the wrong order."], "caution": "The crystal's structure or ground state is in some doubt; see the notes after the results.", "values": {"band_gap_eV": 0.0}, "structure": {"cell": {"a": 3.013, "c": 22.995}, "sites": [["Cr", "3a", 0, 0, 0], ["Ge", "3a", 0, 0, 0.4673], ["O", "3a", 0, 0, 0.3862], ["S", "3a", 0, 0, 0.2685]], "relaxed_in": "r²SCAN+rVV10", "starting_structure": "a calculated one from the Alexandria database"}, "ground_state": {"method": "r²SCAN+rVV10", "program": "dft", "energy_above_hull_meV_per_atom": 426, "band_gap_eV": 0.0, "magnetic_order": "antiferromagnetic"}, "notes_on_the_results": {"notes": ["The remaining notes are on the crystal's structure and ground state.", "Another structure of this formula, one from Alexandria in space group Cm, lies 40 meV per atom below the crystal.", "A non-collinear magnetic order, of which none was calculated, is likely to be lower.", "In its magnetic order, a distortion strains the crystal by up to 1.5% and shifts atoms by up to 0.05 Å, which is averaged out in the structure that is given."]}, "run_times": {"this_property": ["HSE06 single point with band energies, 2 runs (16 atoms, 75 k-points, bands at 10 k-points, spin-polarised): 11 to 16 min each on 16 vCPUs (AMD EPYC).", "PBEsol+U single point, 6 runs (16 atoms, 15 k-points, spin-polarised): 11 to 17 s each on 4 vCPUs (AMD EPYC), summing to 90 s.", "PBEsol+U search for the lowest filling of the orbitals (16 atoms, 15 k-points, spin-polarised, light settings): 10 s on 4 vCPUs (AMD EPYC).", "Together these used 7.3 vCPU-hours."]}}